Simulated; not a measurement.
{"formula": "Sr2MnRh4Sn3", "space_group": "P-4m2", "property": "magnetic ground state among collinear orders", "method": {"name": "r²SCAN", "program": "dft", "known_error": "On metals of V to Ni other than oxides and halides in our tests, it told rightly whether a magnet has a net moment or is an antiferromagnet in 82 of 96, made strong magnets' net moments 14% too large on average, and gave moments to 13 of 22 that have no magnetic order. Its competing phases and elements may have used any of our builds. Put on one zero, their energies agreed within 0.13 meV per atom in nine of ten, but about one magnetic run in fifty ended in another state."}, "notes": ["The moments are spins alone, and a site's is that within a sphere whose radius is about 0.4 of its atom's shortest bond.", "The values with spin–orbit coupling rest on a further run, with no atom moved and the spins started along c. All the others leave it out.", "Plain r²SCAN's moments in the antiferromagnetic metals that we tested were about right where the measured ones are large, but 1 to 2 μB too high where those are about 2 μB or less. Plain r²SCAN also gives moments, small or large, to many metals that have no magnetic order."], "caution": "Some of these results are doubtful; see the notes after them.", "values": {"magnetic_order": "antiferromagnetic", "kind_of_order_is_decided_in_this_method": true, "net_moment_μB_per_formula_unit": 0.0, "site_moments_μB": {"Mn": [4.03, -4.03]}, "with_spin_orbit": {"sizes_of_spin_moments_μB": {"Mn": 4.02}}, "without_it_on_the_same_k_points": {"sizes_of_spin_moments_μB": {"Mn": 4.03}}, "list_of_orders": [{"order": "the ground state's order (spins opposed in all of the Mn–Mn pairs at 4.43 Å and none at 11.00 Å)", "energy_meV_per_magnetic_atom": -110}, {"order": "spins opposed in all of the Mn–Mn pairs at 4.43 Å and all at 11.00 Å", "energy_meV_per_magnetic_atom": -91}, {"order": "spins opposed in half of the Mn–Mn pairs at 4.43 Å and none at 11.00 Å", "energy_meV_per_magnetic_atom": -48}, {"order": "spins opposed in half of the Mn–Mn pairs at 4.43 Å and all at 11.00 Å", "energy_meV_per_magnetic_atom": -40}, {"order": "parallel spins", "energy_meV_per_magnetic_atom": 0}]}, "structure": {"cell": {"a": 4.455, "c": 10.842}, "sites": [["Sr", "2g", 0, 0.5, 0.2512], ["Mn", "1a", 0, 0, 0], ["Rh", "1c", 0.5, 0.5, 0.5], ["Rh", "1d", 0, 0, 0.5], ["Rh", "2g", 0, 0.5, 0.8725], ["Sn", "1b", 0.5, 0.5, 0], ["Sn", "2g", 0, 0.5, 0.6274]], "relaxed_in": "r²SCAN", "starting_structure": "a calculated one from the Alexandria database"}, "ground_state": {"method": "r²SCAN", "program": "dft", "energy_above_hull_meV_per_atom": 28}, "notes_on_the_results": {"notes": ["By their coarse meshes of k-points, the list's energies can be several meV off.", "Spins are opposed in all of the Mn–Mn pairs at 4.46 Å and in none at 6.30 Å. The spins form alternating (110) layers, 3.2 Å apart.", "This is the lowest state found from six collinear starts. The list's distances and energies, per Mn, are from rougher runs with fewer k-points, on the structure relaxed from parallel spins. With the two compared states relaxed and with the full k-points, this state lies 121 meV per Mn below parallel spins. The list leaves out further states, from −6.7 up."]}}